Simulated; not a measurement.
{"material": "amorphous Hf₀.₈Zn₀.₂O₁.₈ on GaN", "family": "amorphous insulators on GaN and silicon carbide", "design": {"channel": "GaN", "host": "Hf", "guest": "Zn", "share": 0.2, "nitrogen": 0}, "what": "one periodic stack of amorphous Hf₀.₈Zn₀.₂O₁.₈ and GaN(0001), with two interfaces", "formula": "Ga120Hf32Zn8H18N120O81", "method": "Quenched from the melt with the learned potential PET-MAD, and partly relaxed in r²SCAN with the channel's inner planes held. The barriers use this stack's line-up, HSE06 edges for the channel, and dielectric-dependent PBE0 edges for the vibrating glass. The channel is two mirrored halves, whose backs are capped with hydrogen and face each other across a gap.", "check_against_measurements": {"summary": "Barriers for holes were compared with 18 photoemission values from three groups, mostly of simple oxides on GaN. A change of insulator within one group's values was 0.63 eV off, against 1.03 eV for predicting no change, but among the metal oxides alone it was hardly better than predicting no change. Barriers for electrons failed the same check (1.6 eV off, no better than no change), and oxynitrides, the interface's own dipole and the other properties are unchecked.", "properties": {"barrier for holes": {"bar": "missed, with an error in a change of 0.63 eV, where 0.5 was allowed and predicting no change gives 1.03", "least_change_taken_as_resolved": "0.65 eV"}}, "failed": {"barrier for electrons": "an error in a change of 1.63 eV, against a bar of 0.50 and 1.60 for predicting no change"}}, "known_limit": "Against 12 measured cases on GaN and SiC, ten of this method's conduction edges were within about 0.8 eV, as often high as low. MgO's was about 3 eV too low, and that of an oxide of Al and Ti 1.5 eV too high. So a change in the barrier for electrons between insulators was no better than predicting none.", "caveats": ["By our own rule, a cell is partly crystallised if its cations' strongest Bragg peak is over half a perfect crystal's. Glassy ones have 0.15 to 0.4 of it, and some lie between.", "The hybrid's gaps of these glasses can miss those of real films by about 2 eV either way. Silica's is 9.9 eV against a measured 8.9 (Afanas'ev and Stesmans, 2000), and MgO's barriers on GaN are 2.3 eV for holes and 0.1 for electrons, against a measured 1.2 and 2.8 (Supardan and colleagues, 2019)."], "against_photoemission": "This very pair wasn't compared. In the check's HfO₂ on GaN, the barrier for holes is 0.31 eV above the median of 2 series of measurements (whose values span 1.3 eV). This design may miss by another amount.", "quench_ps": 13.8, "partly_crystallised": false, "strongest_bragg_peak_of_the_cations": 0.303, "barriers_ev": {"electrons": 2.163, "holes": 0.565}, "r2scan_gap_at_one_k_point_ev": 2.428, "largest_force_left_ev_angstrom": 0.104, "structure_from_learned_potential": {"lattice_angstrom": [[9.567, 5.524, 0.0], [-9.567, 5.524, 0.0], [0.0, 0.0, 46.124]], "sites_fractional": [["Ga", 0.998, 0.506, 0.607], ["Ga", 0.1664, 0.836, 0.6092], ["Ga", 0.997, 0.9997, 0.6083], ["Ga", 0.1673, 0.3471, 0.6085], ["Ga", 0.3367, 0.6716, 0.6073], ["Ga", 0.3327, 0.1681, 0.6005], ["Ga", 0.4977, 0.4977, 0.6088], ["Ga", 0.667, 0.8336, 0.6088], ["Ga", 0.5039, 0.0032, 0.608], ["Ga", 0.6709, 0.3377, 0.6089], ["Ga", 0.8318, 0.6705, 0.6073], ["Ga", 0.8386, 0.1708, 0.6092], ["N", 0.1691, 0.6714, 0.5944], ["N", 0.3352, 0.0019, 0.594], ["N", 0.1657, 0.1729, 0.5961], ["N", 0.3353, 0.5044, 0.5941], ["N", 0.5032, 0.8371, 0.594], ["N", 0.5013, 0.334, 0.5941], ["N", 0.6622, 0.6648, 0.5942], ["N", 0.8325, 0.0011, 0.5943], ["N", 0.67, 0.1704, 0.5952], ["N", 0.8322, 0.5048, 0.5933], ["N", 0.0023, 0.8369, 0.5944], ["N", 0.999, 0.3384, 0.5938], ["Ga", 0.167, 0.6671, 0.5521], ["Ga", 0.3336, 0.9981, 0.5512], ["Ga", 0.1642, 0.1674, 0.5517], ["Ga", 0.3337, 0.5007, 0.5519], ["Ga", 0.5009, 0.8336, 0.5519], ["Ga", 0.5026, 0.3357, 0.5512], ["Ga", 0.666, 0.6667, 0.5521], ["Ga", 0.8324, 1.0, 0.5522], ["Ga", 0.6677, 0.1674, 0.5526], ["Ga", 0.8333, 0.5007, 0.5516], ["Ga", 0.0004, 0.8335, 0.5521], ["Ga", 0.9991, 0.3337, 0.5519], ["N", 0.0, 0.5, 0.5381], ["N", 0.1667, 0.8333, 0.5381], ["N", 0.0, 0.0, 0.5381], ["N", 0.1667, 0.3333, 0.5381], ["N", 0.3333, 0.6667, 0.5381], ["N", 0.3333, 0.1667, 0.5381], ["N", 0.5, 0.5, 0.5381], ["N", 0.6667, 0.8333, 0.5381], ["N", 0.5, 0.0, 0.5381], ["N", 0.6667, 0.3333, 0.5381], ["N", 0.8333, 0.6667, 0.5381], ["N", 0.8333, 0.1667, 0.5381], ["Ga", 0.0, 0.5, 0.4957], ["Ga", 0.1667, 0.8333, 0.4957], ["Ga", 0.0, 0.0, 0.4957], ["Ga", 0.1667, 0.3333, 0.4957], ["Ga", 0.3333, 0.6667, 0.4957], ["Ga", 0.3333, 0.1667, 0.4957], ["Ga", 0.5, 0.5, 0.4957], ["Ga", 0.6667, 0.8333, 0.4957], ["Ga", 0.5, 0.0, 0.4957], ["Ga", 0.6667, 0.3333, 0.4957], ["Ga", 0.8333, 0.6667, 0.4957], ["Ga", 0.8333, 0.1667, 0.4957], ["N", 0.1667, 0.6667, 0.4818], ["N", 0.3333, 1.0, 0.4818], ["N", 0.1667, 0.1667, 0.4818], ["N", 0.3333, 0.5, 0.4818], ["N", 0.5, 0.8333, 0.4818], ["N", 0.5, 0.3333, 0.4818], ["N", 0.6667, 0.6667, 0.4818], ["N", 0.8333, 1.0, 0.4818], ["N", 0.6667, 0.1667, 0.4818], ["N", 0.8333, 0.5, 0.4818], ["N", 0.0, 0.8333, 0.4818], ["N", 1.0, 0.3333, 0.4818], ["Ga", 0.1667, 0.6667, 0.4394], ["Ga", 0.3333, 1.0, 0.4394], ["Ga", 0.1667, 0.1667, 0.4394], ["Ga", 0.3333, 0.5, 0.4394], ["Ga", 0.5, 0.8333, 0.4394], ["Ga", 0.5, 0.3333, 0.4394], ["Ga", 0.6667, 0.6667, 0.4394], ["Ga", 0.8333, 1.0, 0.4394], ["Ga", 0.6667, 0.1667, 0.4394], ["Ga", 0.8333, 0.5, 0.4394], ["Ga", 0.0, 0.8333, 0.4394], ["Ga", 1.0, 0.3333, 0.4394], ["N", 0.0, 0.5, 0.4255], ["N", 0.1667, 0.8333, 0.4255], ["N", 0.0, 0.0, 0.4255], ["N", 0.1667, 0.3333, 0.4255], ["N", 0.3333, 0.6667, 0.4255], ["N", 0.3333, 0.1667, 0.4255], ["N", 0.5, 0.5, 0.4255], ["N", 0.6667, 0.8333, 0.4255], ["N", 0.5, 0.0, 0.4255], ["N", 0.6667, 0.3333, 0.4255], ["N", 0.8333, 0.6667, 0.4255], ["N", 0.8333, 0.1667, 0.4255], ["Ga", 0.0, 0.5, 0.3831], ["Ga", 0.1667, 0.8333, 0.3831], ["Ga", 0.0, 0.0, 0.3831], ["Ga", 0.1667, 0.3333, 0.3831], ["Ga", 0.3333, 0.6667, 0.3831], ["Ga", 0.3333, 0.1667, 0.3831], ["Ga", 0.5, 0.5, 0.3831], ["Ga", 0.6667, 0.8333, 0.3831], ["Ga", 0.5, 0.0, 0.3831], ["Ga", 0.6667, 0.3333, 0.3831], ["Ga", 0.8333, 0.6667, 0.3831], ["Ga", 0.8333, 0.1667, 0.3831], ["N", 0.1667, 0.6667, 0.3692], ["N", 0.3333, 1.0, 0.3692], ["N", 0.1667, 0.1667, 0.3692], ["N", 0.3333, 0.5, 0.3692], ["N", 0.5, 0.8333, 0.3692], ["N", 0.5, 0.3333, 0.3692], ["N", 0.6667, 0.6667, 0.3692], ["N", 0.8333, 1.0, 0.3692], ["N", 0.6667, 0.1667, 0.3692], ["N", 0.8333, 0.5, 0.3692], ["N", 0.0, 0.8333, 0.3692], ["N", 1.0, 0.3333, 0.3692], ["H", 0.3333, 1.0, 0.3471], ["H", 0.1667, 0.1667, 0.3471], ["H", 0.3333, 0.5, 0.3471], ["H", 0.5, 0.8333, 0.3471], ["H", 0.6667, 0.6667, 0.3471], ["H", 0.6667, 0.1667, 0.3471], ["H", 0.8333, 0.5, 0.3471], ["H", 0.0, 0.8333, 0.3471], ["H", 1.0, 0.3333, 0.3471], ["Ga", 0.9998, 0.5027, 0.0002], ["Ga", 0.1711, 0.84, 0.9991], ["Ga", 0.0019, 0.9994, 0.0014], ["Ga", 0.1667, 0.3359, 0.0007], ["Ga", 0.3359, 0.6676, 0.9996], ["Ga", 0.3374, 0.1715, 0.0014], ["Ga", 0.5005, 0.503, 0.0013], ["Ga", 0.665, 0.8315, 0.0016], ["Ga", 0.4954, 0.9974, 0.0007], ["Ga", 0.6653, 0.3333, 0.002], ["Ga", 0.8319, 0.667, 0.0006], ["Ga", 0.8286, 0.1635, 0.999], ["N", 0.1693, 0.6705, 0.0132], ["N", 0.3323, 0.0034, 0.0146], ["N", 0.1665, 0.1687, 0.0139], ["N", 0.3319, 0.4998, 0.0144], ["N", 0.4994, 0.8329, 0.0144], ["N", 0.5009, 0.3373, 0.0153], ["N", 0.6674, 0.6675, 0.015], ["N", 0.8342, 0.0005, 0.0135], ["N", 0.6654, 0.1646, 0.014], ["N", 0.8334, 0.4999, 0.0143], ["N", 0.0022, 0.8343, 0.014], ["N", 0.9965, 0.332, 0.0126], ["Ga", 0.1675, 0.6677, 0.0558], ["Ga", 0.3329, 0.0001, 0.0566], ["Ga", 0.1669, 0.1671, 0.0564], ["Ga", 0.3334, 0.5002, 0.0565], ["Ga", 0.4997, 0.8331, 0.0565], ["Ga", 0.5001, 0.334, 0.057], ["Ga", 0.667, 0.6666, 0.0568], ["Ga", 0.8335, 0.0003, 0.0563], ["Ga", 0.6666, 0.1661, 0.0563], ["Ga", 0.8336, 0.5002, 0.0565], ["Ga", 0.0008, 0.8333, 0.0563], ["Ga", 0.9992, 0.333, 0.0559], ["N", 0.0, 0.5, 0.0702], ["N", 0.1667, 0.8333, 0.0702], ["N", 0.0, 0.0, 0.0702], ["N", 0.1667, 0.3333, 0.0702], ["N", 0.3333, 0.6667, 0.0702], ["N", 0.3333, 0.1667, 0.0702], ["N", 0.5, 0.5, 0.0702], ["N", 0.6667, 0.8333, 0.0702], ["N", 0.5, 0.0, 0.0702], ["N", 0.6667, 0.3333, 0.0702], ["N", 0.8333, 0.6667, 0.0702], ["N", 0.8333, 0.1667, 0.0702], ["Ga", 0.0, 0.5, 0.1126], ["Ga", 0.1667, 0.8333, 0.1126], ["Ga", 0.0, 0.0, 0.1126], ["Ga", 0.1667, 0.3333, 0.1126], ["Ga", 0.3333, 0.6667, 0.1126], ["Ga", 0.3333, 0.1667, 0.1126], ["Ga", 0.5, 0.5, 0.1126], ["Ga", 0.6667, 0.8333, 0.1126], ["Ga", 0.5, 0.0, 0.1126], ["Ga", 0.6667, 0.3333, 0.1126], ["Ga", 0.8333, 0.6667, 0.1126], ["Ga", 0.8333, 0.1667, 0.1126], ["N", 0.1667, 0.6667, 0.1265], ["N", 0.3333, 1.0, 0.1265], ["N", 0.1667, 0.1667, 0.1265], ["N", 0.3333, 0.5, 0.1265], ["N", 0.5, 0.8333, 0.1265], ["N", 0.5, 0.3333, 0.1265], ["N", 0.6667, 0.6667, 0.1265], ["N", 0.8333, 1.0, 0.1265], ["N", 0.6667, 0.1667, 0.1265], ["N", 0.8333, 0.5, 0.1265], ["N", 0.0, 0.8333, 0.1265], ["N", 1.0, 0.3333, 0.1265], ["Ga", 0.1667, 0.6667, 0.1689], ["Ga", 0.3333, 1.0, 0.1689], ["Ga", 0.1667, 0.1667, 0.1689], ["Ga", 0.3333, 0.5, 0.1689], ["Ga", 0.5, 0.8333, 0.1689], ["Ga", 0.5, 0.3333, 0.1689], ["Ga", 0.6667, 0.6667, 0.1689], ["Ga", 0.8333, 1.0, 0.1689], ["Ga", 0.6667, 0.1667, 0.1689], ["Ga", 0.8333, 0.5, 0.1689], ["Ga", 0.0, 0.8333, 0.1689], ["Ga", 1.0, 0.3333, 0.1689], ["N", 0.0, 0.5, 0.1828], ["N", 0.1667, 0.8333, 0.1828], ["N", 0.0, 0.0, 0.1828], ["N", 0.1667, 0.3333, 0.1828], ["N", 0.3333, 0.6667, 0.1828], ["N", 0.3333, 0.1667, 0.1828], ["N", 0.5, 0.5, 0.1828], ["N", 0.6667, 0.8333, 0.1828], ["N", 0.5, 0.0, 0.1828], ["N", 0.6667, 0.3333, 0.1828], ["N", 0.8333, 0.6667, 0.1828], ["N", 0.8333, 0.1667, 0.1828], ["Ga", 0.0, 0.5, 0.2252], ["Ga", 0.1667, 0.8333, 0.2252], ["Ga", 0.0, 0.0, 0.2252], ["Ga", 0.1667, 0.3333, 0.2252], ["Ga", 0.3333, 0.6667, 0.2252], ["Ga", 0.3333, 0.1667, 0.2252], ["Ga", 0.5, 0.5, 0.2252], ["Ga", 0.6667, 0.8333, 0.2252], ["Ga", 0.5, 0.0, 0.2252], ["Ga", 0.6667, 0.3333, 0.2252], ["Ga", 0.8333, 0.6667, 0.2252], ["Ga", 0.8333, 0.1667, 0.2252], ["N", 0.1667, 0.6667, 0.2391], ["N", 0.3333, 1.0, 0.2391], ["N", 0.1667, 0.1667, 0.2391], ["N", 0.3333, 0.5, 0.2391], ["N", 0.5, 0.8333, 0.2391], ["N", 0.5, 0.3333, 0.2391], ["N", 0.6667, 0.6667, 0.2391], ["N", 0.8333, 1.0, 0.2391], ["N", 0.6667, 0.1667, 0.2391], ["N", 0.8333, 0.5, 0.2391], ["N", 0.0, 0.8333, 0.2391], ["N", 1.0, 0.3333, 0.2391], ["H", 0.3333, 1.0, 0.2612], ["H", 0.1667, 0.1667, 0.2612], ["H", 0.3333, 0.5, 0.2612], ["H", 0.5, 0.8333, 0.2612], ["H", 0.6667, 0.6667, 0.2612], ["H", 0.6667, 0.1667, 0.2612], ["H", 0.8333, 0.5, 0.2612], ["H", 0.0, 0.8333, 0.2612], ["H", 1.0, 0.3333, 0.2612], ["O", 0.7501, 0.1406, 0.8064], ["O", 0.0166, 0.3511, 0.8378], ["O", 0.7651, 0.3623, 0.7497], ["Hf", 0.3297, 0.8324, 0.6703], ["Hf", 0.5253, 0.3705, 0.9375], ["Hf", 0.2723, 0.9106, 0.849], ["O", 0.4718, 0.8191, 0.9139], ["O", 0.1822, 0.6886, 0.9173], ["Hf", 0.2187, 0.1165, 0.7942], ["O", 0.8581, 0.5009, 0.8562], ["O", 0.3626, 0.5317, 0.8463], ["O", 0.0093, 0.0146, 0.96], ["Hf", 0.8627, 0.065, 0.7908], ["Hf", 0.979, 0.2421, 0.8763], ["O", 0.3458, 0.3128, 0.8101], ["O", 0.5742, 0.5527, 0.9072], ["O", 0.6669, 0.8164, 0.6488], ["Hf", 0.3766, 0.5524, 0.7604], ["O", 0.9691, 0.9849, 0.708], ["O", 0.3407, 0.2027, 0.9618], ["O", 0.2094, 0.7021, 0.85], ["O", 0.3445, 0.2765, 0.9111], ["O", 0.3355, 0.5267, 0.9104], ["O", 0.7234, 0.9087, 0.763], ["Hf", 0.1978, 0.3682, 0.8226], ["O", 0.1481, 0.3736, 0.6475], ["O", 0.164, 0.3388, 0.959], ["Hf", 0.1745, 0.5148, 0.9331], ["Hf", 0.841, 0.8484, 0.6748], ["Hf", 0.082, 0.4719, 0.6759], ["O", 0.9876, 0.5293, 0.6465], ["O", 0.7164, 0.0905, 0.7078], ["O", 0.8882, 0.722, 0.6997], ["Zn", 0.6396, 0.1537, 0.9447], ["O", 0.6402, 0.315, 0.9626], ["O", 0.7955, 0.1287, 0.9579], ["Hf", 0.5959, 0.2236, 0.8758], ["Hf", 0.4222, 0.3676, 0.6872], ["Hf", 0.1021, 0.1923, 0.7284], ["O", 0.0376, 0.4239, 0.9001], ["O", 0.7758, 0.233, 0.8684], ["O", 0.1761, 0.8511, 0.9582], ["Hf", 0.5229, 0.6888, 0.931], ["Zn", 0.2132, 0.7187, 0.735], ["Hf", 0.7245, 0.8651, 0.8599], ["O", 0.897, 0.4304, 0.6967], ["O", 0.9332, 0.6742, 0.9006], ["O", 0.5699, 0.5898, 0.7545], ["O", 0.0193, 0.5229, 0.9599], ["O", 0.4641, 0.4678, 0.6478], ["O", 0.5042, 0.9903, 0.6481], ["O", 0.3482, 0.6498, 0.9601], ["O", 0.8605, 0.7476, 0.7622], ["Zn", 0.6799, 0.0754, 0.6667], ["Zn", 0.4937, 0.652, 0.6664], ["O", 0.5401, 0.832, 0.8499], ["O", 0.852, 0.6713, 0.9616], ["Hf", 0.3778, 0.7066, 0.8257], ["O", 0.3927, 0.1173, 0.7771], ["O", 0.7201, 0.6865, 0.8551], ["O", 0.7058, 0.5499, 0.7986], ["O", 0.2004, 0.6548, 0.6947], ["Zn", 0.6384, 0.6283, 0.7169], ["Zn", 0.0552, 0.5886, 0.8765], ["O", 0.5157, 0.5167, 0.9612], ["Hf", 0.5357, 0.0823, 0.801], ["Zn", 0.5466, 0.3992, 0.8178], ["Hf", 0.846, 0.2709, 0.7263], ["Hf", 0.806, 0.52, 0.6725], ["O", 0.9451, 0.4976, 0.7979], ["O", 0.465, 0.0785, 0.8465], ["O", 0.5239, 0.1007, 0.9099], ["O", 0.5025, 0.6828, 0.7963], ["O", 0.2441, 0.5272, 0.7954], ["O", 0.7294, 0.8555, 0.9061], ["Hf", 0.8525, 0.546, 0.7692], ["Zn", 0.0447, 0.1828, 0.6646], ["O", 0.2126, 0.2292, 0.6907], ["O", 0.6723, 0.8266, 0.9614], ["O", 0.0298, 0.3059, 0.7043], ["O", 0.0007, 0.1436, 0.9143], ["O", 0.2192, 0.9094, 0.7276], ["Hf", 0.3552, 0.8978, 0.9247], ["O", 0.5604, 0.0394, 0.7578], ["O", 0.2603, 0.9348, 0.8908], ["O", 0.4475, 0.9345, 0.7057], ["O", 0.8812, 0.0557, 0.8603], ["O", 0.0685, 0.1725, 0.8042], ["O", 0.6359, 0.2841, 0.8168], ["O", 0.668, 0.3816, 0.9073], ["O", 0.1846, 0.2921, 0.8661], ["Hf", 0.4121, 0.0651, 0.7337], ["O", 0.8298, 0.6859, 0.6471], ["O", 0.6393, 0.4824, 0.6959], ["O", 0.7989, 0.8893, 0.815], ["O", 0.3494, 0.6847, 0.6478], ["O", 0.3919, 0.7277, 0.7434], ["Hf", 0.7465, 0.5622, 0.881], ["O", 0.1034, 0.0419, 0.7572], ["Hf", 0.8405, 0.3569, 0.8273], ["Hf", 0.176, 0.1886, 0.9384], ["Hf", 0.3882, 0.4285, 0.8793], ["O", 0.2549, 0.3473, 0.7504], ["O", 0.5387, 0.3846, 0.8614], ["Hf", 0.698, 0.7229, 0.788], ["O", 0.985, 0.998, 0.6483], ["O", 0.1724, 0.9766, 0.824], ["O", 0.8568, 0.1707, 0.649], ["O", 0.0282, 0.6671, 0.7462], ["O", 0.4203, 0.5339, 0.7029], ["O", 0.9333, 0.1878, 0.7532], ["O", 0.4414, 0.2189, 0.7101], ["Hf", 0.5912, 0.9006, 0.7315], ["Hf", 0.009, 0.6849, 0.9398], ["O", 0.474, 0.9904, 0.9617], ["Hf", 0.012, 0.8478, 0.7327], ["Hf", 0.8337, 0.9872, 0.9383], ["O", 0.3824, 0.8831, 0.8099], ["O", 0.6702, 0.8086, 0.7037], ["O", 0.6805, 0.3622, 0.6477], ["O", 0.1982, 0.8604, 0.6482]]}, "structure_after_r2scan": {"lattice_angstrom": [[9.567, 5.524, 0.0], [-9.567, 5.524, 0.0], [0.0, 0.0, 46.124]], "sites_fractional": [["Ga", 0.998, 0.5048, 0.6072], ["Ga", 0.1664, 0.8343, 0.6094], ["Ga", 0.9961, 0.9972, 0.6082], ["Ga", 0.1665, 0.3451, 0.6087], ["Ga", 0.3394, 0.6703, 0.6084], ["Ga", 0.3328, 0.1676, 0.6014], ["Ga", 0.4972, 0.4974, 0.6109], ["Ga", 0.6687, 0.8366, 0.6088], ["Ga", 0.5029, 0.0016, 0.6086], ["Ga", 0.6689, 0.3349, 0.6084], ["Ga", 0.8306, 0.668, 0.6071], ["Ga", 0.8394, 0.171, 0.6096], ["N", 0.1708, 0.6699, 0.5948], ["N", 0.3347, 0.0015, 0.5942], ["N", 0.1651, 0.1712, 0.596], ["N", 0.336, 0.5028, 0.5946], ["N", 0.5031, 0.8362, 0.5939], ["N", 0.5001, 0.3349, 0.5944], ["N", 0.661, 0.6649, 0.595], ["N", 0.8345, 0.0023, 0.5938], ["N", 0.6695, 0.1684, 0.5951], ["N", 0.8318, 0.5031, 0.5932], ["N", 0.0016, 0.8343, 0.5944], ["N", 0.9995, 0.3384, 0.5937], ["Ga", 0.1675, 0.6669, 0.5525], ["Ga", 0.3338, 0.9983, 0.5515], ["Ga", 0.1644, 0.1674, 0.5519], ["Ga", 0.3342, 0.5008, 0.5525], ["Ga", 0.5008, 0.8335, 0.5522], ["Ga", 0.5022, 0.336, 0.5517], ["Ga", 0.6653, 0.6665, 0.5526], ["Ga", 0.8326, 0.0003, 0.5522], ["Ga", 0.6676, 0.1668, 0.5527], ["Ga", 0.8334, 0.5006, 0.5517], ["Ga", 0.0003, 0.8331, 0.5522], ["Ga", 0.9991, 0.3336, 0.552], ["N", 0.0, 0.5, 0.5381], ["N", 0.1667, 0.8333, 0.5381], ["N", 0.0, 0.0, 0.5381], ["N", 0.1667, 0.3333, 0.5381], ["N", 0.3333, 0.6667, 0.5381], ["N", 0.3333, 0.1667, 0.5381], ["N", 0.5, 0.5, 0.5381], ["N", 0.6667, 0.8333, 0.5381], ["N", 0.5, 0.0, 0.5381], ["N", 0.6667, 0.3333, 0.5381], ["N", 0.8333, 0.6667, 0.5381], ["N", 0.8333, 0.1667, 0.5381], ["Ga", 0.0, 0.5, 0.4957], ["Ga", 0.1667, 0.8333, 0.4957], ["Ga", 0.0, 0.0, 0.4957], ["Ga", 0.1667, 0.3333, 0.4957], ["Ga", 0.3333, 0.6667, 0.4957], ["Ga", 0.3333, 0.1667, 0.4957], ["Ga", 0.5, 0.5, 0.4957], ["Ga", 0.6667, 0.8333, 0.4957], ["Ga", 0.5, 0.0, 0.4957], ["Ga", 0.6667, 0.3333, 0.4957], ["Ga", 0.8333, 0.6667, 0.4957], ["Ga", 0.8333, 0.1667, 0.4957], ["N", 0.1667, 0.6667, 0.4818], ["N", 0.3333, 1.0, 0.4818], ["N", 0.1667, 0.1667, 0.4818], ["N", 0.3333, 0.5, 0.4818], ["N", 0.5, 0.8333, 0.4818], ["N", 0.5, 0.3333, 0.4818], ["N", 0.6667, 0.6667, 0.4818], ["N", 0.8333, 1.0, 0.4818], ["N", 0.6667, 0.1667, 0.4818], ["N", 0.8333, 0.5, 0.4818], ["N", 0.0, 0.8333, 0.4818], ["N", 1.0, 0.3333, 0.4818], ["Ga", 0.1667, 0.6667, 0.4394], ["Ga", 0.3333, 1.0, 0.4394], ["Ga", 0.1667, 0.1667, 0.4394], ["Ga", 0.3333, 0.5, 0.4394], ["Ga", 0.5, 0.8333, 0.4394], ["Ga", 0.5, 0.3333, 0.4394], ["Ga", 0.6667, 0.6667, 0.4394], ["Ga", 0.8333, 1.0, 0.4394], ["Ga", 0.6667, 0.1667, 0.4394], ["Ga", 0.8333, 0.5, 0.4394], ["Ga", 0.0, 0.8333, 0.4394], ["Ga", 1.0, 0.3333, 0.4394], ["N", 0.0, 0.5, 0.4255], ["N", 0.1667, 0.8333, 0.4255], ["N", 0.0, 0.0, 0.4255], ["N", 0.1667, 0.3333, 0.4255], ["N", 0.3333, 0.6667, 0.4255], ["N", 0.3333, 0.1667, 0.4255], ["N", 0.5, 0.5, 0.4255], ["N", 0.6667, 0.8333, 0.4255], ["N", 0.5, 0.0, 0.4255], ["N", 0.6667, 0.3333, 0.4255], ["N", 0.8333, 0.6667, 0.4255], ["N", 0.8333, 0.1667, 0.4255], ["Ga", 0.0, 0.5, 0.3831], ["Ga", 0.1667, 0.8333, 0.3831], ["Ga", 0.0, 0.0, 0.3831], ["Ga", 0.1667, 0.3333, 0.3831], ["Ga", 0.3333, 0.6667, 0.3831], ["Ga", 0.3333, 0.1667, 0.3831], ["Ga", 0.5, 0.5, 0.3831], ["Ga", 0.6667, 0.8333, 0.3831], ["Ga", 0.5, 0.0, 0.3831], ["Ga", 0.6667, 0.3333, 0.3831], ["Ga", 0.8333, 0.6667, 0.3831], ["Ga", 0.8333, 0.1667, 0.3831], ["N", 0.1667, 0.6667, 0.3692], ["N", 0.3333, 1.0, 0.3692], ["N", 0.1667, 0.1667, 0.3692], ["N", 0.3333, 0.5, 0.3692], ["N", 0.5, 0.8333, 0.3692], ["N", 0.5, 0.3333, 0.3692], ["N", 0.6667, 0.6667, 0.3692], ["N", 0.8333, 1.0, 0.3692], ["N", 0.6667, 0.1667, 0.3692], ["N", 0.8333, 0.5, 0.3692], ["N", 0.0, 0.8333, 0.3692], ["N", 1.0, 0.3333, 0.3692], ["H", 0.3333, 1.0, 0.3471], ["H", 0.1667, 0.1667, 0.3471], ["H", 0.3333, 0.5, 0.3471], ["H", 0.5, 0.8333, 0.3471], ["H", 0.6667, 0.6667, 0.3471], ["H", 0.6667, 0.1667, 0.3471], ["H", 0.8333, 0.5, 0.3471], ["H", 0.0, 0.8333, 0.3471], ["H", 1.0, 0.3333, 0.3471], ["Ga", 0.9997, 0.4992, 0.9998], ["Ga", 0.1703, 0.8365, 0.9984], ["Ga", 0.0007, 0.9958, 0.0013], ["Ga", 0.1665, 0.3327, 0.0002], ["Ga", 0.3354, 0.664, 0.9988], ["Ga", 0.3366, 0.1684, 0.0014], ["Ga", 0.5005, 0.4997, 0.0008], ["Ga", 0.6643, 0.8282, 0.0012], ["Ga", 0.4943, 0.9936, 0.0004], ["Ga", 0.6645, 0.3298, 0.0016], ["Ga", 0.8324, 0.6642, 0.0001], ["Ga", 0.8279, 0.1597, 0.9986], ["N", 0.1691, 0.6675, 0.0129], ["N", 0.3316, 0.0, 0.0144], ["N", 0.1657, 0.1659, 0.0139], ["N", 0.3319, 0.4968, 0.0141], ["N", 0.4988, 0.8294, 0.0142], ["N", 0.5006, 0.3344, 0.0152], ["N", 0.6675, 0.6645, 0.0147], ["N", 0.8334, 0.9974, 0.0136], ["N", 0.6648, 0.1612, 0.0138], ["N", 0.8333, 0.4968, 0.014], ["N", 0.0021, 0.8314, 0.0139], ["N", 0.9962, 0.3288, 0.0124], ["Ga", 0.1676, 0.6675, 0.0555], ["Ga", 0.3327, 0.9996, 0.0563], ["Ga", 0.1667, 0.1669, 0.0563], ["Ga", 0.3333, 0.4999, 0.0562], ["Ga", 0.4994, 0.8325, 0.0562], ["Ga", 0.5001, 0.3339, 0.0568], ["Ga", 0.667, 0.6663, 0.0565], ["Ga", 0.8333, 1.0, 0.0561], ["Ga", 0.6665, 0.1657, 0.0561], ["Ga", 0.8335, 0.4998, 0.0562], ["Ga", 0.0008, 0.8329, 0.0561], ["Ga", 0.9991, 0.3326, 0.0556], ["N", 0.0, 0.5, 0.0702], ["N", 0.1667, 0.8333, 0.0702], ["N", 0.0, 0.0, 0.0702], ["N", 0.1667, 0.3333, 0.0702], ["N", 0.3333, 0.6667, 0.0702], ["N", 0.3333, 0.1667, 0.0702], ["N", 0.5, 0.5, 0.0702], ["N", 0.6667, 0.8333, 0.0702], ["N", 0.5, 0.0, 0.0702], ["N", 0.6667, 0.3333, 0.0702], ["N", 0.8333, 0.6667, 0.0702], ["N", 0.8333, 0.1667, 0.0702], ["Ga", 0.0, 0.5, 0.1126], ["Ga", 0.1667, 0.8333, 0.1126], ["Ga", 0.0, 0.0, 0.1126], ["Ga", 0.1667, 0.3333, 0.1126], ["Ga", 0.3333, 0.6667, 0.1126], ["Ga", 0.3333, 0.1667, 0.1126], ["Ga", 0.5, 0.5, 0.1126], ["Ga", 0.6667, 0.8333, 0.1126], ["Ga", 0.5, 0.0, 0.1126], ["Ga", 0.6667, 0.3333, 0.1126], ["Ga", 0.8333, 0.6667, 0.1126], ["Ga", 0.8333, 0.1667, 0.1126], ["N", 0.1667, 0.6667, 0.1265], ["N", 0.3333, 1.0, 0.1265], ["N", 0.1667, 0.1667, 0.1265], ["N", 0.3333, 0.5, 0.1265], ["N", 0.5, 0.8333, 0.1265], ["N", 0.5, 0.3333, 0.1265], ["N", 0.6667, 0.6667, 0.1265], ["N", 0.8333, 1.0, 0.1265], ["N", 0.6667, 0.1667, 0.1265], ["N", 0.8333, 0.5, 0.1265], ["N", 0.0, 0.8333, 0.1265], ["N", 1.0, 0.3333, 0.1265], ["Ga", 0.1667, 0.6667, 0.1689], ["Ga", 0.3333, 1.0, 0.1689], ["Ga", 0.1667, 0.1667, 0.1689], ["Ga", 0.3333, 0.5, 0.1689], ["Ga", 0.5, 0.8333, 0.1689], ["Ga", 0.5, 0.3333, 0.1689], ["Ga", 0.6667, 0.6667, 0.1689], ["Ga", 0.8333, 1.0, 0.1689], ["Ga", 0.6667, 0.1667, 0.1689], ["Ga", 0.8333, 0.5, 0.1689], ["Ga", 0.0, 0.8333, 0.1689], ["Ga", 1.0, 0.3333, 0.1689], ["N", 0.0, 0.5, 0.1828], ["N", 0.1667, 0.8333, 0.1828], ["N", 0.0, 0.0, 0.1828], ["N", 0.1667, 0.3333, 0.1828], ["N", 0.3333, 0.6667, 0.1828], ["N", 0.3333, 0.1667, 0.1828], ["N", 0.5, 0.5, 0.1828], ["N", 0.6667, 0.8333, 0.1828], ["N", 0.5, 0.0, 0.1828], ["N", 0.6667, 0.3333, 0.1828], ["N", 0.8333, 0.6667, 0.1828], ["N", 0.8333, 0.1667, 0.1828], ["Ga", 0.0, 0.5, 0.2252], ["Ga", 0.1667, 0.8333, 0.2252], ["Ga", 0.0, 0.0, 0.2252], ["Ga", 0.1667, 0.3333, 0.2252], ["Ga", 0.3333, 0.6667, 0.2252], ["Ga", 0.3333, 0.1667, 0.2252], ["Ga", 0.5, 0.5, 0.2252], ["Ga", 0.6667, 0.8333, 0.2252], ["Ga", 0.5, 0.0, 0.2252], ["Ga", 0.6667, 0.3333, 0.2252], ["Ga", 0.8333, 0.6667, 0.2252], ["Ga", 0.8333, 0.1667, 0.2252], ["N", 0.1667, 0.6667, 0.2391], ["N", 0.3333, 1.0, 0.2391], ["N", 0.1667, 0.1667, 0.2391], ["N", 0.3333, 0.5, 0.2391], ["N", 0.5, 0.8333, 0.2391], ["N", 0.5, 0.3333, 0.2391], ["N", 0.6667, 0.6667, 0.2391], ["N", 0.8333, 1.0, 0.2391], ["N", 0.6667, 0.1667, 0.2391], ["N", 0.8333, 0.5, 0.2391], ["N", 0.0, 0.8333, 0.2391], ["N", 1.0, 0.3333, 0.2391], ["H", 0.3333, 1.0, 0.2612], ["H", 0.1667, 0.1667, 0.2612], ["H", 0.3333, 0.5, 0.2612], ["H", 0.5, 0.8333, 0.2612], ["H", 0.6667, 0.6667, 0.2612], ["H", 0.6667, 0.1667, 0.2612], ["H", 0.8333, 0.5, 0.2612], ["H", 0.0, 0.8333, 0.2612], ["H", 1.0, 0.3333, 0.2612], ["O", 0.7455, 0.1176, 0.8058], ["O", 0.011, 0.3275, 0.8361], ["O", 0.7697, 0.3436, 0.7498], ["Hf", 0.3266, 0.8234, 0.6704], ["Hf", 0.5202, 0.359, 0.9368], ["Hf", 0.273, 0.895, 0.8476], ["O", 0.471, 0.8071, 0.9134], ["O", 0.1814, 0.6778, 0.917], ["Hf", 0.2174, 0.0998, 0.7927], ["O", 0.8448, 0.4744, 0.8555], ["O", 0.3575, 0.5141, 0.845], ["O", 0.0044, 0.0059, 0.9602], ["Hf", 0.8597, 0.044, 0.7902], ["Hf", 0.9767, 0.2257, 0.8754], ["O", 0.3431, 0.2915, 0.8101], ["O", 0.5716, 0.5371, 0.9067], ["O", 0.6836, 0.847, 0.6488], ["Hf", 0.3723, 0.5247, 0.7567], ["O", 0.9608, 0.9643, 0.7074], ["O", 0.3366, 0.1949, 0.9619], ["O", 0.2068, 0.6857, 0.8488], ["O", 0.3384, 0.2641, 0.9109], ["O", 0.3357, 0.5165, 0.9096], ["O", 0.7226, 0.8865, 0.7617], ["Hf", 0.1944, 0.3483, 0.8212], ["O", 0.1479, 0.3677, 0.6477], ["O", 0.162, 0.3303, 0.9586], ["Hf", 0.1741, 0.5045, 0.932], ["Hf", 0.8393, 0.8377, 0.6739], ["Hf", 0.071, 0.4551, 0.6761], ["O", 0.9821, 0.5202, 0.6466], ["O", 0.7185, 0.0606, 0.7063], ["O", 0.8867, 0.7053, 0.6986], ["Zn", 0.6372, 0.145, 0.9446], ["O", 0.6361, 0.3061, 0.9625], ["O", 0.7939, 0.12, 0.9579], ["Hf", 0.5931, 0.2062, 0.8754], ["Hf", 0.4185, 0.3563, 0.6894], ["Hf", 0.0946, 0.1692, 0.7281], ["O", 0.0379, 0.4106, 0.8991], ["O", 0.772, 0.2133, 0.8678], ["O", 0.174, 0.8427, 0.9576], ["Hf", 0.5246, 0.6782, 0.9302], ["Zn", 0.2134, 0.7027, 0.7349], ["Hf", 0.7218, 0.8477, 0.8591], ["O", 0.8836, 0.4071, 0.6958], ["O", 0.9309, 0.6542, 0.8997], ["O", 0.5632, 0.5594, 0.754], ["O", 0.0186, 0.5139, 0.9596], ["O", 0.4638, 0.4692, 0.6504], ["O", 0.5006, 0.9819, 0.6482], ["O", 0.3465, 0.642, 0.9595], ["O", 0.8406, 0.7156, 0.7574], ["Zn", 0.6822, 0.0281, 0.6644], ["Zn", 0.4835, 0.6384, 0.6736], ["O", 0.5369, 0.8101, 0.8479], ["O", 0.8547, 0.6661, 0.9613], ["Hf", 0.3733, 0.6863, 0.8235], ["O", 0.3885, 0.0954, 0.7752], ["O", 0.7156, 0.6685, 0.855], ["O", 0.7082, 0.5346, 0.7985], ["O", 0.1937, 0.6393, 0.6938], ["Zn", 0.6852, 0.6279, 0.7218], ["Zn", 0.0521, 0.5748, 0.8756], ["O", 0.5139, 0.5075, 0.9608], ["Hf", 0.5339, 0.0646, 0.7997], ["Zn", 0.5453, 0.3817, 0.8174], ["Hf", 0.8384, 0.2447, 0.7249], ["Hf", 0.7983, 0.505, 0.6724], ["O", 0.9441, 0.4822, 0.7986], ["O", 0.4672, 0.063, 0.8452], ["O", 0.5222, 0.0865, 0.9097], ["O", 0.4972, 0.6637, 0.7938], ["O", 0.2406, 0.503, 0.7931], ["O", 0.7258, 0.84, 0.9059], ["Hf", 0.8511, 0.5258, 0.7694], ["Zn", 0.0459, 0.1746, 0.6643], ["O", 0.2071, 0.2092, 0.6904], ["O", 0.6707, 0.8187, 0.9613], ["O", 0.0281, 0.2924, 0.7048], ["O", 0.9972, 0.1312, 0.914], ["O", 0.2184, 0.8936, 0.724], ["Hf", 0.3544, 0.8851, 0.9242], ["O", 0.5635, 0.0239, 0.7562], ["O", 0.2633, 0.9213, 0.8895], ["O", 0.4488, 0.9177, 0.7053], ["O", 0.8806, 0.0378, 0.86], ["O", 0.0648, 0.151, 0.8031], ["O", 0.6339, 0.2671, 0.814], ["O", 0.6615, 0.3639, 0.907], ["O", 0.1819, 0.2763, 0.8654], ["Hf", 0.4115, 0.0482, 0.7326], ["O", 0.8201, 0.6749, 0.6468], ["O", 0.6346, 0.4718, 0.6966], ["O", 0.795, 0.8682, 0.8142], ["O", 0.3617, 0.6841, 0.6488], ["O", 0.39, 0.7095, 0.7426], ["Hf", 0.7424, 0.5437, 0.8806], ["O", 0.0923, 0.0135, 0.7566], ["Hf", 0.8352, 0.3347, 0.8264], ["Hf", 0.1716, 0.178, 0.9381], ["Hf", 0.3841, 0.4138, 0.8783], ["O", 0.2497, 0.3097, 0.7518], ["O", 0.534, 0.3661, 0.8608], ["Hf", 0.69, 0.7009, 0.7874], ["O", 0.9857, 0.9893, 0.6479], ["O", 0.1731, 0.961, 0.8225], ["O", 0.8605, 0.1707, 0.649], ["O", 0.0315, 0.6576, 0.7477], ["O", 0.3894, 0.5004, 0.7078], ["O", 0.9275, 0.1665, 0.7525], ["O", 0.4412, 0.2037, 0.7097], ["Hf", 0.5873, 0.8791, 0.7311], ["Hf", 0.0085, 0.6743, 0.9392], ["O", 0.4716, 0.9797, 0.9616], ["Hf", 0.0126, 0.8296, 0.7319], ["Hf", 0.83, 0.9771, 0.9376], ["O", 0.381, 0.8657, 0.8088], ["O", 0.6491, 0.7684, 0.7013], ["O", 0.67, 0.3554, 0.647], ["O", 0.1955, 0.8525, 0.6482]]}, "definitions": "The barrier for holes is the channel's valence edge less the insulator's, and that for electrons is the insulator's conduction edge less the channel's. By our own rule, the glass's valence edge passes over one filled level for every 20 anions, which in oxides usually puts it 0.2 to 0.7 eV under the highest, and with nitrogen can put it further. Its conduction edge passes over up to as many empty levels that are spread over fewer than ten atoms.", "run_times": ["r²SCAN and HSE06 on the channel's crystal (4 atoms): 11 s on 16 vCPUs (Intel Xeon).", "melt, quench and vibrations of the glass with PET-MAD, 6 runs (98 atoms): 1,571 to 3,430 s each on 4 vCPUs (AMD EPYC).", "r²SCAN relaxation of the glass in the DFT code, 6 runs (98 atoms): 182 to 268 s each on 16 vCPUs (AMD EPYC, Intel Xeon).", "levels of the glass in the DFT code, once with HSE06 and twice with dielectric-dependent PBE0, 6 runs (98 atoms): 404 to 908 s each on 16 vCPUs (AMD EPYC, Intel Xeon).", "melt and quench of the insulator on the channel with PET-MAD, 10 runs (289 atoms): 1,062 to 3,374 s each on 16 vCPUs (AMD EPYC, Intel Xeon).", "r²SCAN relaxation of the stack in the DFT code, 10 runs (379 atoms): 439 to 1,462 s each on 16 vCPUs (AMD EPYC, Intel Xeon)."]}